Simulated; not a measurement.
{"subject": "A step of wet etching: the Si–H bond of Si(OH)–H on an edge of a ten-atom cage cut from silicon and capped with H, as on a (100) face, attacked in water by H₂O₂ with F⁻, as an oxidant, with 3 further water molecules", "context": "The cluster is a free molecule that stands for one site of silicon, with no lattice to hold it. The etchant is met in buffered HF with H₂O₂. Clusters and etchants are crossed systematically, so this needn't be a workable etch, and one step's rate isn't a film's etch rate.", "cluster_smiles": "O[Si:1]1([H:2])[SiH]2[SiH2][SiH]3[SiH2][SiH]([SiH2]2)[SiH2][SiH]1[SiH2]3", "etchant_smiles": "[OH:3][OH:4].[F-]", "numbered_atoms": "1 is the centre, 2 leaves it, and 3 or an atom like it attacks, and parts from 4. Protons on N, O, S and halogens are free to move, so the names are of the starting forms.", "total_charge": -1, "method": {"search": "A learned potential (OrbMol-v2), with a correction for the solvent that we fitted to DFT, searched at random for the complexes, intermediates and saddles, with protons passing directly or by way of the other molecules. It kept only paths on which the named etchant breaks the named bond, though a water may bind the centre too, and which leave the cluster's other bonds whole. So an attack by another of the molecules, on another bond or on a capping group may be faster. Most of that search ran on a quicker network that we taught to copy the potential, which then refined the lowest. All structures are closed shells, so no path by way of radicals, or of the solid's own electrons and holes, was searched.", "structures_and_vibrations": "B3LYP-D4 in PySCF, in a C-PCM continuum of water with SMD's radii (but at least 2 Å for metals), then converged the lowest candidates, followed each saddle downhill to both its ends by relaxations in short steps, and gave the vibrations, by differences of its forces. Its basis is def2-SVP on H to F, and def2-TZVP on heavier atoms without the main groups' f functions, with diffuse functions on N, chalcogens and halogens. Every structure, vibration and energy here is from DFT or beyond. ", "energies": "Final energies are single points by PySCF, in the def2-TZVPD basis with density fitting, in SMD's continuum of water at 25 °C, with SMD18's radii for Br and I and at least 2 Å for each metal. Elements past Kr have def2's scalar-relativistic core potentials, and there is no other relativity, no spin–orbit coupling and no counterpoise correction. The second continuum is C-PCM, with 1.2 times the van der Waals radii (1.32 Å for H, and at least 2.4 Å for metals) and no surface tensions. The values in a vacuum are on the same structures. There most ions with two or more negative charges don't bind their last electrons, which only the basis holds in. CCSD(T) is a composite estimate of its basis limit in a vacuum, with ωB97M-V's solvation energy added: Hartree–Fock in quadruple zeta, MP2's correlation extrapolated from triple and quadruple zeta (both by PySCF), and Psi4's DLPNO-CCSD(T) less its local MP2 in triple zeta, with its normal cut-offs, but for a tight one on pairs and looser ones on triples. The bases are jun-cc-pV(n+d)Z for H, B to F and Al to Cl, cc-pwCVnZ for the d block, and aug-cc-pwCVnZ less its highest diffuse shell for the heavier p block, with core potentials from Cu on. The d block's outer cores and the heavier p block's d shells are correlated, and other cores are frozen. On 14 small reactions of ours, the local approximation was 0.014 eV (0.6% of their mean size) from canonical CCSD(T) on average, and at most 0.04 eV (3%), and bound every complex a little too weakly.", "charges_and_bond_orders": "Charges, Wiberg's bond orders (both in intrinsic atomic orbitals) and frontier levels are ωB97M-V's in SMD. Atoms are numbered by their lines in that point's own structure, and angles are in degrees.", "free_energies": "A free energy adds to each method's energy the zero-point and thermal terms of a rigid rotor and harmonic oscillator, with Grimme's free-rotor entropy for soft modes, at 1 mol/L. Each state is the lowest arrangement that was found for it, with no symmetry number or entropy of conformers, so values are for one bond. Changes of conformer and of hydrogen bonds, the moves of protons away from an intermediate's centre or within the reactants' and products' complexes, and a metal's uptake of water are all taken to be fast.", "barriers_and_rates": "The barrier is the largest rise in free energy along the path, from the separate reactants, their complex, or any intermediate that is reached before that rise's top. B3LYP-D4, with estimated thermal terms, judges which minima off the path are so reached. But where such a minimum seemed deep enough to raise the barrier, and its way in lay within about 30 kJ/mol of that top, ωB97M-V at 25 °C settles it for all methods. Every method's barrier is along the path that is lowest by ωB97M-V, which needn't be its own lowest. Rates are Eyring's, with no tunnelling or recrossing. The continuum is that of pure water at 25 °C at every temperature, which is a rough stand-in for a hot or concentrated bath, and its own entropy is counted in the energy. Bringing molecules together costs a gas's entropy here, so a barrier from the separate reactants probably grows too fast with temperature, by roughly 15 kJ/mol in 100 K, and these rates give no reliable activation energy."}, "known_errors": "These calculations missed their check against measurements, in every method. On 31 measured rates of molecules in water, ωB97M-V's barriers are 13 kJ/mol (17%) off on average, which is over a hundredfold in rate. It orders 49 of 53 clearly different pairs of molecules' rates rightly, but its differences are about as far off as the measured ones are large. Against 19 etch rates of Si, Ge and their compounds, each taken as one site's barrier, it's 27 kJ/mol (30%) off, and orders only 16 of 21 clear pairs rightly, so it doesn't predict selectivities. Its 22 activation energies are 30 kJ/mol (51%) too low on average. No molecule tested an oxidation, fluoride's attack on Si, or any bond of Si or Ge but Si–O, and nothing tested HfO₂, ZrO₂, a low-k film or any III–V compound but AlN. For Si–Si and Si–H bonds, ωB97M-V's barriers are 4 kJ/mol (5%) off on average against five etch rates of silicon, in baths with no oxidant. In our oxidations by peroxides, ωB97M-V is on average 14 kJ/mol (about 12% of the barrier) above CCSD(T) at 100 highest saddles whose O–O is over 1.7 Å, by up to 49, but on average level with it at 292 shorter ones. So a barrier with a long O–O is probably too high, and its choice between two mechanisms with unlike O–O lengths is unreliable. The products' complex is the lowest oxidised form that was found, which may lie further steps beyond the last saddle. In our own tests, three new searches in place of the one, with an earlier and less thorough way of following them up, moved 102 barriers by 4 kJ/mol (6%) on average, 13 of them by over 10, and by at most 26. Converging and vibrating the structures again in a triple-zeta basis on every atom moved 21 smaller cases' barriers by 1.2 kJ/mol (1.4%) on average, and by at most 4. The forces leave out the grid's response. Adding it, on a finer grid, moved 34 structures' free energies by 0.3 kJ/mol on average (0.4% of a typical barrier), and by at most 3.", "separate_reactants": {"about": "The zero of every level is the cluster alone at 1 mol/L, and the etchant together with its waters at 1 mol/L, each in the continuum. That leaves out the coming together of F⁻ and H₂O₂ from a dilute bath, whose free energy is −6 kJ/mol by ωB97M-V at 1 mol/L, from three waters round each. The etchant's waters are arranged as in a further search, for forms with fewer hydrogen bonds, whose softer vibrations lower the free energy. ", "cluster": {"centre": "Si2", "centre's_charge": 0.74, "centre's_neighbours": [{"atoms": "Si2–H13", "group": "H, which leaves", "length_ang": 1.492, "bond_order": 0.9, "charge": -0.15}, {"atoms": "Si2–O1", "group": "OH", "length_ang": 1.675, "bond_order": 0.75, "charge": -0.9, "hydrogen_bonds_accepted": 0, "angle_from_the_leaving_atom": 110}, {"atoms": "Si2–Si3", "group": "SiH(Si)(Si)", "length_ang": 2.344, "bond_order": 0.97, "charge": 0.01, "angle_from_the_leaving_atom": 110}, {"atoms": "Si2–Si10", "group": "SiH(Si)(Si)", "length_ang": 2.351, "bond_order": 0.94, "charge": -0.02, "angle_from_the_leaving_atom": 109}], "highest_filled_eV": -9.195, "lowest_empty_eV": 0.374}, "etchant_with_its_waters": {"molecules": "H₂O₂ + F⁻ + 3 H₂O", "highest_filled_eV": -10.671, "imaginary_modes_counted_as_real_per_cm": ["10i"]}}, "mechanism": "oxidation in several steps", "lowest_path_found": [{"point": "the reactants' complex", "molecules": "Si₁₀H₁₆O + H₂O₂ + F⁻ + 3 H₂O", "free_energy_at_25_C_kJ_per_mol": {"ωB97M-V": 26.9, "PBE0-D3(BJ)": 20.7, "r²SCAN-D4": 18.5, "LC-ωPBE-D3(BJ)": 30.7, "ωB97M-V in C-PCM": 23.6}, "energy_without_thermal_terms_by_ωB97M-V_kJ_per_mol": -56.6, "centre": "Si2", "centre's_charge": 0.74, "centre's_neighbours": [{"atoms": "Si2–H3", "group": "H, which leaves", "length_ang": 1.493, "bond_order": 0.9, "charge": -0.15}, {"atoms": "Si2–O1", "group": "OH", "length_ang": 1.661, "bond_order": 0.77, "charge": -0.9, "hydrogen_bonds_accepted": 1, "angle_from_the_leaving_atom": 110}, {"atoms": "Si2–Si4", "group": "SiH(Si)(Si)", "length_ang": 2.353, "bond_order": 0.94, "charge": -0.02, "angle_from_the_leaving_atom": 109}, {"atoms": "Si2–Si11", "group": "SiH(Si)(Si)", "length_ang": 2.348, "bond_order": 0.96, "charge": 0.0, "angle_from_the_leaving_atom": 109}]}, {"point": "saddle 1", "what": "Between the two ends of its descents, Si2–O13 forms and H34 moves from O13 to F15.", "unstable_mode_per_cm": "189i", "that_mode_mostly_changes": ["F15–H34", "O13–H34", "Si2–O13"], "free_energy_at_25_C_kJ_per_mol": {"ωB97M-V": 68.2, "PBE0-D3(BJ)": 65.4, "r²SCAN-D4": 54.7, "LC-ωPBE-D3(BJ)": 78.8, "ωB97M-V in C-PCM": 57.7}, "energy_without_thermal_terms_by_ωB97M-V_kJ_per_mol": -8.8, "centre": "Si2", "centre's_charge": 0.86, "centre's_neighbours": [{"atoms": "Si2–H3", "group": "H, which leaves", "length_ang": 1.488, "bond_order": 0.87, "charge": -0.18}, {"atoms": "Si2–O1", "group": "OH", "length_ang": 1.699, "bond_order": 0.69, "charge": -0.86, "hydrogen_bonds_accepted": 1, "angle_from_the_leaving_atom": 118}, {"atoms": "Si2–Si4", "group": "SiH(Si)(Si)", "length_ang": 2.36, "bond_order": 0.91, "charge": -0.03, "angle_from_the_leaving_atom": 120}, {"atoms": "Si2–Si11", "group": "SiH(Si)(Si)", "length_ang": 2.458, "bond_order": 0.79, "charge": -0.12, "angle_from_the_leaving_atom": 93}, {"atoms": "Si2–O13", "group": "OH(O)", "length_ang": 2.037, "bond_order": 0.3, "charge": -0.45, "hydrogen_bonds_accepted": 0, "angle_from_the_leaving_atom": 83}], "other_changing_bonds": [{"atoms": "O13–H34", "length_ang": 1.177, "bond_order": 0.45}, {"atoms": "F15–H34", "length_ang": 1.172, "bond_order": 0.38}]}, {"point": "intermediate 1", "what": "an adduct", "molecules": "Si₁₀H₁₇O₃⁻ + HF + 3 H₂O", "free_energy_at_25_C_kJ_per_mol": {"ωB97M-V": 62.3, "PBE0-D3(BJ)": 66.1, "r²SCAN-D4": 58.0, "LC-ωPBE-D3(BJ)": 71.0, "ωB97M-V in C-PCM": 49.3}, "energy_without_thermal_terms_by_ωB97M-V_kJ_per_mol": -18.5, "centre": "Si2", "centre's_charge": 0.78, "centre's_neighbours": [{"atoms": "Si2–H3", "group": "H, which leaves", "length_ang": 1.506, "bond_order": 0.86, "charge": -0.19}, {"atoms": "Si2–O1", "group": "OH", "length_ang": 1.801, "bond_order": 0.52, "charge": -0.9, "hydrogen_bonds_accepted": 1, "angle_from_the_leaving_atom": 92}, {"atoms": "Si2–Si4", "group": "SiH(Si)(Si)", "length_ang": 2.379, "bond_order": 0.88, "charge": -0.02, "angle_from_the_leaving_atom": 133}, {"atoms": "Si2–Si11", "group": "SiH(Si)(Si)", "length_ang": 2.36, "bond_order": 0.92, "charge": -0.0, "angle_from_the_leaving_atom": 116}, {"atoms": "Si2–O14", "group": "O(O)", "length_ang": 1.896, "bond_order": 0.44, "charge": -0.53, "hydrogen_bonds_accepted": 1, "angle_from_the_leaving_atom": 85}]}, {"point": "saddle 2", "what": "Between the two ends of its descents, H3–O13 forms, Si2–H3 breaks, O13–O14 breaks and H34 moves from F15 to O14.", "unstable_mode_per_cm": "630i", "that_mode_mostly_changes": ["H3–O13", "O13–O14"], "free_energy_at_25_C_kJ_per_mol": {"ωB97M-V": 110.2, "PBE0-D3(BJ)": 91.7, "r²SCAN-D4": 57.3, "LC-ωPBE-D3(BJ)": 134.1, "ωB97M-V in C-PCM": 97.0}, "energy_without_thermal_terms_by_ωB97M-V_kJ_per_mol": 35.2, "centre": "Si2", "centre's_charge": 0.91, "centre's_neighbours": [{"atoms": "Si2–H3", "group": "H, which leaves", "length_ang": 1.613, "bond_order": 0.55, "charge": -0.17}, {"atoms": "Si2–O1", "group": "OH", "length_ang": 1.732, "bond_order": 0.59, "charge": -0.89, "hydrogen_bonds_accepted": 1, "angle_from_the_leaving_atom": 159}, {"atoms": "Si2–Si4", "group": "SiH(Si)(Si)", "length_ang": 2.365, "bond_order": 0.88, "charge": -0.04, "angle_from_the_leaving_atom": 91}, {"atoms": "Si2–Si11", "group": "SiH(Si)(Si)", "length_ang": 2.356, "bond_order": 0.9, "charge": -0.02, "angle_from_the_leaving_atom": 94}, {"atoms": "Si2–O13", "group": "O(O)", "length_ang": 1.735, "bond_order": 0.61, "charge": -0.55, "hydrogen_bonds_accepted": 1, "angle_from_the_leaving_atom": 63}], "other_changing_bonds": [{"atoms": "H3–O13", "length_ang": 1.756, "bond_order": 0.19}, {"atoms": "O13–O14", "length_ang": 1.676, "bond_order": 0.74}, {"atoms": "O14–H34", "length_ang": 1.383, "bond_order": 0.28}, {"atoms": "F15–H34", "length_ang": 1.026, "bond_order": 0.54}]}, {"point": "the products' complex", "molecules": "Si₁₀H₁₆O₂ + F⁻ + 4 H₂O", "free_energy_at_25_C_kJ_per_mol": {"ωB97M-V": -419.7, "PBE0-D3(BJ)": -416.5, "r²SCAN-D4": -424.3, "LC-ωPBE-D3(BJ)": -416.8, "ωB97M-V in C-PCM": -417.1}, "energy_without_thermal_terms_by_ωB97M-V_kJ_per_mol": -506.1, "centre": "Si2", "centre's_charge": 1.12, "centre's_neighbours": [{"atoms": "Si2–H3", "group": "H(O), which leaves", "length_ang": 2.306, "bond_order": 0, "charge": 0.38}, {"atoms": "Si2–O1", "group": "OH", "length_ang": 1.65, "bond_order": 0.78, "charge": -0.93, "hydrogen_bonds_accepted": 0}, {"atoms": "Si2–Si4", "group": "SiH(Si)(Si)", "length_ang": 2.349, "bond_order": 0.93, "charge": -0.02}, {"atoms": "Si2–Si11", "group": "SiH(Si)(Si)", "length_ang": 2.363, "bond_order": 0.89, "charge": -0.07}, {"atoms": "Si2–O14", "group": "OH", "length_ang": 1.658, "bond_order": 0.77, "charge": -0.91, "hydrogen_bonds_accepted": 1}]}], "barrier": {"at_25_C_kJ_per_mol": {"ωB97M-V": 110.2, "PBE0-D3(BJ)": 91.7, "r²SCAN-D4": 58.0, "LC-ωPBE-D3(BJ)": 134.1, "ωB97M-V in C-PCM": 97.0}, "range_over_the_methods_kJ_per_mol": 76.1, "that_range_as_percent_of_ωB97M-V's_barrier": 69, "by_ωB97M-V_it_runs": "from the separate reactants to saddle 2", "its_parts_by_ωB97M-V_kJ_per_mol": {"energy_in_a_vacuum": -56.9, "the_continuum": 92.0, "zero_point_energy": 4.6, "thermal_enthalpy": -7.0, "minus_T_times_entropy": 77.3}, "the_same_rise_by_the_structures'_B3LYP-D4_kJ_per_mol": 97.9}, "rates": [{"celsius": 25, "barrier_by_ωB97M-V_kJ_per_mol": 110.2, "log10_of_the_rate_per_second_with_1_mol_per_L_of_etchant_with_its_parts_together": {"ωB97M-V": -6.5, "PBE0-D3(BJ)": -3.3, "r²SCAN-D4": 2.6, "LC-ωPBE-D3(BJ)": -10.7, "ωB97M-V in C-PCM": -4.2}}, {"celsius": 80, "barrier_by_ωB97M-V_kJ_per_mol": 123.8, "log10_of_the_rate_per_second_with_1_mol_per_L_of_etchant_with_its_parts_together": {"ωB97M-V": -5.4, "PBE0-D3(BJ)": -2.7, "r²SCAN-D4": 2.3, "LC-ωPBE-D3(BJ)": -9.0, "ωB97M-V in C-PCM": -3.5}}], "another_path": {"mechanism": "oxidation in several steps", "points": ["the reactants' complex", "saddle 1", "intermediate 1", {"point": "saddle 3", "what": "Between the two ends of its descents, H34 moves from O17 to O1 and H39 moves from F15 to O17.", "unstable_mode_per_cm": "487i", "that_mode_mostly_changes": ["O1–H34", "O17–H34"], "free_energy_at_25_C_kJ_per_mol": {"ωB97M-V": 76.7, "PBE0-D3(BJ)": 77.4, "r²SCAN-D4": 66.5, "LC-ωPBE-D3(BJ)": 82.8, "ωB97M-V in C-PCM": 71.3}, "energy_without_thermal_terms_by_ωB97M-V_kJ_per_mol": 4.5, "centre": "Si2", "centre's_charge": 0.76, "centre's_neighbours": [{"atoms": "Si2–H3", "group": "H, which leaves", "length_ang": 1.5, "bond_order": 0.88, "charge": -0.18}, {"atoms": "Si2–O1", "group": "OH", "length_ang": 1.867, "bond_order": 0.45, "charge": -0.83, "hydrogen_bonds_accepted": 1, "angle_from_the_leaving_atom": 90}, {"atoms": "Si2–Si4", "group": "SiH(Si)(Si)", "length_ang": 2.358, "bond_order": 0.93, "charge": -0.0, "angle_from_the_leaving_atom": 120}, {"atoms": "Si2–Si11", "group": "SiH(Si)(Si)", "length_ang": 2.371, "bond_order": 0.9, "charge": 0.0, "angle_from_the_leaving_atom": 127}, {"atoms": "Si2–O13", "group": "O(O)", "length_ang": 1.845, "bond_order": 0.48, "charge": -0.57, "hydrogen_bonds_accepted": 0, "angle_from_the_leaving_atom": 89}], "other_changing_bonds": [{"atoms": "O1–H34", "length_ang": 1.294, "bond_order": 0.35}, {"atoms": "F15–H39", "length_ang": 1.339, "bond_order": 0.26}, {"atoms": "O17–H34", "length_ang": 1.141, "bond_order": 0.49}, {"atoms": "O17–H39", "length_ang": 1.07, "bond_order": 0.58}], "other_imaginary_modes_counted_as_real_per_cm": ["79i"]}, {"point": "intermediate 2", "what": "an adduct", "molecules": "Si₁₀H₁₈O₃ + F⁻ + 3 H₂O", "free_energy_at_25_C_kJ_per_mol": {"ωB97M-V": 53.7, "PBE0-D3(BJ)": 61.6, "r²SCAN-D4": 54.5, "LC-ωPBE-D3(BJ)": 62.6, "ωB97M-V in C-PCM": 48.3}, "energy_without_thermal_terms_by_ωB97M-V_kJ_per_mol": -27.6, "centre": "Si2", "centre's_charge": 0.7, "centre's_neighbours": [{"atoms": "Si2–H3", "group": "H, which leaves", "length_ang": 1.481, "bond_order": 0.91, "charge": -0.14}, {"atoms": "Si2–O1", "group": "OH₂", "length_ang": 2.174, "bond_order": 0.27, "charge": -0.75, "hydrogen_bonds_accepted": 0, "angle_from_the_leaving_atom": 82}, {"atoms": "Si2–Si4", "group": "SiH(Si)(Si)", "length_ang": 2.353, "bond_order": 0.94, "charge": 0.01, "angle_from_the_leaving_atom": 120}, {"atoms": "Si2–Si11", "group": "SiH(Si)(Si)", "length_ang": 2.356, "bond_order": 0.93, "charge": 0.02, "angle_from_the_leaving_atom": 125}, {"atoms": "Si2–O14", "group": "O(O)", "length_ang": 1.783, "bond_order": 0.54, "charge": -0.57, "hydrogen_bonds_accepted": 0, "angle_from_the_leaving_atom": 97}]}, {"point": "saddle 4", "what": "Between the two ends of its descents, H3–O14 forms, Si2–H3 breaks, O13–O14 breaks, H19 moves from O1 to O18, H36 moves from O18 to O17 and H38 moves from O17 to O13.", "unstable_mode_per_cm": "622i", "that_mode_mostly_changes": ["H3–O14", "O13–O14"], "free_energy_at_25_C_kJ_per_mol": {"ωB97M-V": 120.0, "PBE0-D3(BJ)": 100.8, "r²SCAN-D4": 63.2, "LC-ωPBE-D3(BJ)": 145.3, "ωB97M-V in C-PCM": 109.5}, "energy_without_thermal_terms_by_ωB97M-V_kJ_per_mol": 47.0, "centre": "Si2", "centre's_charge": 0.92, "centre's_neighbours": [{"atoms": "Si2–H3", "group": "H, which leaves", "length_ang": 1.617, "bond_order": 0.54, "charge": -0.17}, {"atoms": "Si2–O1", "group": "OH", "length_ang": 1.748, "bond_order": 0.56, "charge": -0.82, "hydrogen_bonds_accepted": 1, "angle_from_the_leaving_atom": 162}, {"atoms": "Si2–Si4", "group": "SiH(Si)(Si)", "length_ang": 2.359, "bond_order": 0.89, "charge": -0.04, "angle_from_the_leaving_atom": 93}, {"atoms": "Si2–Si11", "group": "SiH(Si)(Si)", "length_ang": 2.36, "bond_order": 0.89, "charge": -0.03, "angle_from_the_leaving_atom": 93}, {"atoms": "Si2–O14", "group": "O(O)", "length_ang": 1.711, "bond_order": 0.65, "charge": -0.58, "hydrogen_bonds_accepted": 0, "angle_from_the_leaving_atom": 62}], "other_changing_bonds": [{"atoms": "H3–O14", "length_ang": 1.726, "bond_order": 0.2}, {"atoms": "O13–O14", "length_ang": 1.701, "bond_order": 0.72}]}, "the products' complex"], "barrier_at_25_C_kJ_per_mol": {"ωB97M-V": 120.0, "PBE0-D3(BJ)": 100.8, "r²SCAN-D4": 66.5, "LC-ωPBE-D3(BJ)": 145.3, "ωB97M-V in C-PCM": 109.5}}, "net_reaction": {"about": "That bond's reaction with the neutral reagent, between separate molecules in the continuum with no explicit water, each at 1 mol/L but for water, which is pure. The path's own products may differ from these, as by taking up water. Against eight measured equilibria, ωB97M-V's net reactions are 28 kJ/mol (109%) too favourable for the four in which HF replaces a borate's OH, and 6 (47%) off on average for the rest.", "smiles": "OO + O[SiH]1[SiH]2[SiH2][SiH]3[SiH2][SiH]([SiH2]2)[SiH2][SiH]1[SiH2]3 >> O + O[Si]1(O)[SiH]2[SiH2][SiH]3[SiH2][SiH]([SiH2]2)[SiH2][SiH]1[SiH2]3", "free_energy_at_25_C_kJ_per_mol": {"ωB97M-V": -432.5, "PBE0-D3(BJ)": -424.9, "r²SCAN-D4": -428.2, "LC-ωPBE-D3(BJ)": -432.9, "CCSD(T)": -441.9, "ωB97M-V in C-PCM": -430.0}, "energy_without_thermal_terms_by_ωB97M-V_kJ_per_mol": -449.6}, "other_saddles_or_held_points": {"about": "These are the structures' own B3LYP-D4 energies, with no thermal terms, above the reactants' complex. None is on the paths above.", "list": [{"between": ["the reactants' complex", "the products' complex"], "is_a_saddle": true, "energy_kJ_per_mol": 113.7, "changing_bonds_ang": ["Si–H 1.57", "H–O 1.72", "O–O 1.73", "O–H 1.42", "F–H 1.01"]}]}, "starts_in_the_search": 8128, "series": ["Si–H on cages cut from silicon, in which what changes is the site", "Si(OH)–H on an edge of a ten-atom cage cut from silicon and capped with H, as on a (100) face with each etchant"], "structures_ang": {"the separate cluster": ["O -1.976 -3.058 0.695", "Si -0.884 -2.355 -0.363", "Si 1.015 -1.841 0.912", "Si 2.613 -0.806 -0.463", "Si 1.733 1.164 -1.385", "Si 1.101 2.618 0.346", "Si -0.516 1.591 1.704", "Si 0.389 -0.368 2.629", "Si -2.395 1.059 0.401", "Si -1.772 -0.402 -1.326", "Si -0.151 0.630 -2.676", "H -2.850 -3.300 0.350", "H -0.534 -3.320 -1.445", "H 1.585 -3.091 1.494", "H 3.022 -1.736 -1.552", "H 3.824 -0.490 0.345", "H 2.763 1.818 -2.243", "H 0.550 3.876 -0.231", "H 2.293 2.974 1.164", "H -0.912 2.523 2.800", "H 1.577 -0.027 3.460", "H -0.615 -1.022 3.514", "H -2.979 2.306 -0.166", "H -3.434 0.418 1.254", "H -2.968 -0.747 -2.151", "H -0.719 1.867 -3.280", "H 0.240 -0.282 -3.787"], "the reactants' complex": ["O -0.951 0.648 2.061", "Si -0.699 1.472 0.641", "H -1.688 2.584 0.517", "Si -0.909 0.066 -1.234", "Si -0.465 1.274 -3.198", "Si 1.707 2.154 -3.129", "Si 3.237 0.386 -2.927", "Si 2.813 -0.815 -0.955", "Si 0.635 -1.691 -1.049", "Si 3.076 0.669 0.845", "Si 1.467 2.374 0.705", "Si 1.873 3.577 -1.271", "O -2.526 -2.512 3.735", "O -1.620 -3.130 2.796", "F -3.193 -0.336 2.567", "O -4.552 -1.040 0.470", "O 0.473 -1.489 2.956", "O -2.904 -3.318 0.293", "H 0.042 -0.654 2.644", "H -2.292 -0.484 -1.317", "H -0.612 0.380 -4.381", "H -1.452 2.381 -3.343", "H 1.983 2.924 -4.378", "H 3.116 -0.512 -4.110", "H 4.627 0.921 -2.902", "H 3.801 -1.928 -0.834", "H 0.530 -2.588 -2.234", "H 0.358 -2.506 0.163", "H 4.435 1.277 0.767", "H 2.977 -0.046 2.145", "H 1.599 3.288 1.878", "H 0.893 4.691 -1.406", "H 3.236 4.176 -1.210", "H -2.814 -1.670 3.261", "H -1.879 0.272 2.253", "H -4.308 -0.440 -0.250", "H -4.048 -0.708 1.263", "H 0.755 -1.304 3.864", "H -0.795 -2.567 2.875", "H -3.504 -2.540 0.284", "H -2.423 -3.238 1.145"], "saddle 1": ["O -0.853 1.480 1.580", "Si 0.603 0.673 1.240", "H 1.802 1.014 2.052", "Si 0.530 -1.370 0.061", "Si 2.608 -1.924 -0.887", "Si 3.238 -0.419 -2.568", "Si 1.596 -0.440 -4.245", "Si -0.471 0.218 -3.351", "Si -1.080 -1.273 -1.648", "Si -0.247 2.340 -2.384", "Si 1.261 2.172 -0.593", "Si 3.341 1.696 -1.568", "O 0.132 -0.467 2.861", "O 0.129 0.252 4.116", "F -1.219 -2.336 3.301", "O -2.501 0.710 4.568", "O -3.342 -2.321 1.752", "O -3.365 0.434 1.997", "H -1.024 2.272 1.051", "H 0.159 -2.533 0.918", "H 3.655 -1.955 0.175", "H 2.513 -3.303 -1.448", "H 4.555 -0.820 -3.145", "H 1.986 0.487 -5.345", "H 1.492 -1.806 -4.832", "H -1.506 0.207 -4.428", "H -2.394 -0.863 -1.076", "H -1.259 -2.640 -2.216", "H -1.588 2.783 -1.900", "H 0.180 3.323 -3.424", "H 1.389 3.567 -0.047", "H 3.732 2.720 -2.579", "H 4.419 1.675 -0.535", "H -0.554 -1.406 3.045", "H -2.465 0.729 1.729", "H -2.922 0.617 3.674", "H -0.833 0.487 4.246", "H -2.523 -2.406 2.305", "H -3.096 -2.659 0.879", "H -2.695 1.619 4.844", "H -3.385 -0.536 1.825"], "intermediate 1": ["O 0.738 1.220 -1.843", "Si 1.120 0.592 -0.199", "H 2.600 0.741 -0.430", "Si -0.390 -1.216 -0.534", "Si -2.240 -0.430 -1.742", "Si -3.244 1.361 -0.601", "Si -4.016 0.544 1.461", "Si -2.212 -0.290 2.712", "Si -1.237 -2.041 1.490", "Si -0.719 1.481 3.094", "Si 0.092 2.307 1.055", "Si -1.746 3.114 -0.160", "O 2.682 0.252 2.082", "O 1.612 -0.401 1.340", "F 5.417 -0.625 -2.052", "O 3.457 -2.037 -2.140", "O 1.621 -0.632 -3.577", "O 2.868 -2.607 0.456", "H 3.154 -2.239 -1.216", "H 0.205 -2.357 -1.293", "H -3.271 -1.501 -1.883", "H -1.863 -0.017 -3.123", "H -4.409 1.872 -1.386", "H -5.022 -0.534 1.237", "H -4.697 1.634 2.217", "H -2.728 -0.805 4.016", "H -0.193 -2.725 2.303", "H -2.306 -3.052 1.232", "H -1.462 2.542 3.837", "H 0.385 1.032 3.986", "H 0.996 3.468 1.334", "H -1.308 3.741 -1.440", "H -2.488 4.164 0.598", "H 3.338 0.449 1.383", "H 1.246 0.081 -2.989", "H 2.722 -1.559 -2.607", "H 4.584 -1.211 -2.082", "H 0.856 -1.149 -3.870", "H 1.215 2.035 -2.065", "H 2.278 -3.368 0.562", "H 2.365 -1.834 0.835"], "saddle 2": ["O 0.511 -1.423 1.435", "Si -0.300 0.033 0.966", "H -1.469 1.142 0.882", "Si -0.664 -0.570 -1.291", "Si 1.275 -1.504 -2.224", "Si 3.027 0.053 -2.067", "Si 2.437 1.966 -3.294", "Si 0.484 2.923 -2.409", "Si -1.241 1.337 -2.527", "Si 0.890 3.523 -0.177", "Si 1.445 1.613 1.065", "Si 3.404 0.690 0.163", "O -1.462 0.047 2.255", "O -1.229 -1.064 3.488", "F -2.355 0.012 5.325", "O -3.955 -0.842 1.283", "O -2.709 -3.084 2.397", "O -0.572 -3.860 0.805", "H 0.442 -1.572 2.396", "H -1.781 -1.559 -1.408", "H 1.651 -2.752 -1.501", "H 1.094 -1.868 -3.659", "H 4.277 -0.527 -2.644", "H 3.549 2.958 -3.251", "H 2.219 1.604 -4.724", "H 0.122 4.132 -3.207", "H -1.476 0.991 -3.959", "H -2.505 1.932 -2.007", "H -0.321 4.182 0.391", "H 1.992 4.527 -0.143", "H 1.718 2.027 2.477", "H 3.829 -0.499 0.955", "H 4.537 1.661 0.190", "H -1.887 -0.452 4.538", "H -1.782 -1.821 3.144", "H -3.932 -0.746 0.318", "H -3.132 -0.405 1.595", "H -3.259 -2.455 1.881", "H -2.037 -3.425 1.761", "H -0.127 -2.985 0.933", "H -0.711 -3.941 -0.150"], "the products' complex": ["O 2.376 -0.577 0.304", "Si 0.886 -0.147 0.869", "H 0.828 1.914 1.902", "Si -0.099 -2.104 1.717", "Si -0.294 -3.686 -0.003", "Si -1.597 -2.806 -1.746", "Si -3.730 -2.275 -0.920", "Si -3.555 -0.682 0.795", "Si -2.236 -1.566 2.524", "Si -2.562 1.261 -0.070", "Si -0.421 0.755 -0.880", "Si -0.594 -0.855 -2.577", "O 2.444 3.665 -0.524", "O 1.010 0.951 2.106", "F 3.815 1.435 -0.393", "O 3.302 0.906 -2.950", "O 0.658 3.509 1.510", "O 3.852 1.784 2.292", "H 2.965 0.175 -0.001", "H 0.732 -2.662 2.825", "H 1.057 -4.046 -0.517", "H -0.930 -4.933 0.509", "H -1.723 -3.816 -2.837", "H -4.576 -1.737 -2.023", "H -4.391 -3.506 -0.402", "H -4.916 -0.364 1.319", "H -2.128 -0.576 3.632", "H -2.898 -2.784 3.071", "H -3.423 1.808 -1.157", "H -2.468 2.299 0.994", "H 0.208 1.983 -1.444", "H 0.767 -1.174 -3.099", "H -1.399 -0.332 -3.716", "H 2.958 2.813 -0.489", "H 2.683 0.161 -2.924", "H 2.939 1.479 2.445", "H 3.504 1.094 -2.000", "H 1.276 3.614 0.738", "H -0.226 3.701 1.162", "H 3.949 1.698 1.316", "H 1.956 3.623 -1.360"], "saddle 3": ["O 1.657 -0.233 0.578", "Si 0.419 -1.105 -0.514", "H 1.520 -1.946 -1.088", "Si -0.188 0.931 -1.535", "Si 0.011 2.668 0.029", "Si -1.272 2.175 1.934", "Si -3.519 2.070 1.260", "Si -3.797 0.344 -0.309", "Si -2.444 0.828 -2.167", "Si -3.222 -1.674 0.745", "Si -0.958 -1.612 1.349", "Si -0.731 0.114 2.923", "O -0.801 -2.110 -1.466", "O -0.411 -2.214 -2.872", "F 5.226 -0.714 0.692", "O 3.340 -1.800 2.127", "O 3.648 0.664 -0.491", "O 3.342 -0.171 -3.056", "H 2.115 -0.842 1.205", "H 0.630 1.288 -2.736", "H -0.503 3.955 -0.527", "H 1.430 2.908 0.412", "H -1.125 3.270 2.941", "H -4.398 1.828 2.440", "H -3.931 3.373 0.662", "H -5.230 0.304 -0.730", "H -2.672 -0.179 -3.240", "H -2.897 2.142 -2.715", "H -3.537 -2.831 -0.139", "H -4.091 -1.810 1.953", "H -0.590 -2.906 2.002", "H -1.672 -0.087 4.066", "H 0.639 0.158 3.504", "H 2.681 0.291 -0.017", "H 0.387 -2.774 -2.832", "H 4.113 -1.451 1.600", "H 3.278 -2.738 1.897", "H 3.602 0.382 -1.444", "H 4.396 0.070 -0.009", "H 2.707 0.436 -3.469", "H 2.849 -1.003 -2.964"], "intermediate 2": ["O -0.840 1.107 -1.075", "Si -0.316 0.908 1.026", "H -0.987 2.225 1.116", "Si -1.587 -1.072 1.013", "Si -1.543 -2.114 -1.088", "Si 0.678 -2.431 -1.773", "Si 1.683 -3.884 -0.225", "Si 1.685 -2.898 1.907", "Si -0.539 -2.504 2.550", "Si 2.940 -0.917 1.776", "Si 1.896 0.571 0.290", "Si 1.933 -0.447 -1.821", "O -0.865 1.075 3.625", "O 0.256 0.853 2.713", "F -0.070 3.327 -2.011", "O -2.533 4.125 -2.080", "O 1.201 4.590 -0.117", "O -3.486 1.678 -1.334", "H -1.821 1.204 -1.176", "H -3.005 -0.858 1.428", "H -2.312 -1.343 -2.101", "H -2.180 -3.460 -0.992", "H 0.704 -3.071 -3.122", "H 0.939 -5.175 -0.187", "H 3.083 -4.185 -0.639", "H 2.327 -3.835 2.878", "H -0.570 -1.911 3.920", "H -1.246 -3.814 2.631", "H 3.117 -0.318 3.127", "H 4.299 -1.272 1.271", "H 2.667 1.850 0.252", "H 3.339 -0.819 -2.155", "H 1.458 0.464 -2.896", "H -0.885 0.238 4.125", "H -2.740 4.420 -2.980", "H -3.265 2.587 -1.665", "H -1.566 3.870 -2.099", "H 0.727 4.090 -0.836", "H -0.477 1.968 -1.460", "H -3.915 1.232 -2.080", "H 1.816 3.946 0.264"], "saddle 4": ["O 0.338 -1.527 0.643", "Si 1.206 -0.284 -0.229", "H 2.392 0.566 -0.923", "Si 0.324 1.603 0.880", "Si 0.607 3.502 -0.465", "Si -0.473 3.187 -2.525", "Si -2.762 2.851 -2.122", "Si -3.072 0.955 -0.772", "Si -1.971 1.312 1.273", "Si -2.210 -0.910 -1.912", "Si 0.086 -0.604 -2.281", "Si 0.376 1.295 -3.625", "O 3.056 -2.129 1.077", "O 2.816 -0.789 0.057", "F 0.198 -3.847 0.173", "O 0.477 -4.398 2.870", "O 2.887 -0.767 3.387", "O 0.273 -1.646 3.313", "H 0.314 -1.492 1.643", "H 1.020 1.836 2.184", "H 0.036 4.714 0.192", "H 2.055 3.770 -0.694", "H -0.296 4.397 -3.382", "H -3.482 2.676 -3.415", "H -3.337 4.052 -1.451", "H -4.534 0.768 -0.530", "H -2.207 0.151 2.176", "H -2.578 2.507 1.927", "H -2.966 -1.063 -3.190", "H -2.450 -2.144 -1.112", "H 0.623 -1.791 -3.019", "H 1.819 1.502 -3.936", "H -0.336 1.143 -4.927", "H 3.982 -2.282 0.826", "H 0.350 -4.333 1.899", "H 1.189 -1.324 3.490", "H -0.258 -4.946 3.184", "H 3.026 -1.250 2.526", "H 0.272 -2.804 0.337", "H 0.342 -2.628 3.308", "H 2.864 0.172 3.147"]}, "run_times": ["search by a learned potential (OrbMol-v2) plus a model of solvation (41 atoms): 1,120 s on 32 vCPUs (AMD EPYC).", "convergence of saddles, with the descents to their ends, by B3LYP-D4 in C-PCM water, in PySCF, 7 runs (41 atoms): 1,039 to 3,781 s each on 32 vCPUs (AMD EPYC, Intel Xeon).", "relaxation of the lowest candidates by B3LYP-D4 in C-PCM water, in PySCF, 4 runs (41 atoms): 1,189 to 1,788 s each on 32 vCPUs (AMD EPYC).", "vibrations by B3LYP-D4 in C-PCM water, in PySCF, 26 runs (27 to 41 atoms): 805 to 2,559 s each on 32 vCPUs (AMD EPYC, Intel Xeon).", "def2-TZVPD single points in PySCF, in four functionals in SMD water, and in ωB97M-V also in C-PCM and a vacuum, 10 runs (41 atoms): 937 to 2,092 s each on 16 vCPUs (AMD EPYC, Intel Xeon).", "search by a learned potential (OrbMol-v2) plus a model of solvation, 3 runs (14 to 28 atoms): 56 to 355 s each on 16 vCPUs (AMD EPYC).", "relaxation of the lowest candidates by B3LYP-D4 in C-PCM water, in PySCF, 2 runs (27 to 28 atoms): 231 to 405 s each on 16 vCPUs (AMD EPYC).", "relaxation of the lowest candidates by B3LYP-D4 in C-PCM water, in PySCF, 3 runs (3 to 14 atoms): 17 to 152 s each on 4 vCPUs (AMD EPYC).", "vibrations by B3LYP-D4 in C-PCM water, in PySCF, 3 runs (3 to 14 atoms): 7 to 247 s each on 4 vCPUs (AMD EPYC).", "search by a learned potential (OrbMol-v2) plus a model of solvation, 2 runs (3 to 4 atoms): 10 to 60 s each on 4 vCPUs (AMD EPYC).", "def2-TZVPD single points in PySCF, in four functionals in SMD water, and in ωB97M-V also in C-PCM and a vacuum, 2 runs (27 to 28 atoms): 688 to 810 s each on 8 vCPUs (AMD EPYC, Intel Xeon).", "def2-TZVPD single points in PySCF, in four functionals in SMD water, and in ωB97M-V also in C-PCM and a vacuum, 3 runs (3 to 14 atoms): 18 to 172 s each on 4 vCPUs (AMD EPYC)."]}